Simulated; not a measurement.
{"formula": "YNbCo2Sb2", "space_group": "Pmn2_1", "property": "elastic stiffness", "method": {"name": "r²SCAN, from the stresses under strains of about 1% with the atoms relaxed, at 0 K", "program": "dft", "known_error": "In our tests of r²SCAN on semiconductors and insulators without moments, the bulk modulus was typically 6% from the measured one (167 crystals), and the shear modulus 4%, mostly too high (57)."}, "notes": ["The constants are the independent ones, in Voigt's notation, with x along a and y in the plane of a and b.", "The first three moduli are a polycrystal's, as Hill's means of Reuss's and Voigt's bounds, and they give the sound speeds and the Debye temperature. The hydrostatic bulk modulus is a single crystal's, in the limit of zero pressure. The minimum conductivity is Cahill's estimate of what vibrations alone would carry in the same solid fully disordered, at high temperature, and isn't the crystal's.", "An elastically stable crystal can still have unstable vibrations.", "The values leave out spin–orbit coupling.", "The remaining notes are on the crystal's structure and ground state.", "r²SCAN puts the magnetic metals Cr, Fe and Co too low in energy beside many of their compounds, so one that has been made can seem unstable, most of all where that element is among its competing phases."], "caution": "The crystal's structure or ground state is in some doubt; see the notes after the results.", "structure": {"cell": {"a": 4.304, "b": 8.684, "c": 6.119}, "sites": [["Y", "2a", 0, 0.1223, 0], ["Nb", "2a", 0, 0.6212, 0.0164], ["Co", "2a", 0, 0.3899, 0.2731], ["Co", "2a", 0, 0.8445, 0.2309], ["Sb", "2a", 0, 0.1363, 0.4993], ["Sb", "2a", 0, 0.6209, 0.5197]], "relaxed_in": "r²SCAN", "starting_structure": "a calculated one from the Open Quantum Materials Database"}, "values": {"bulk_modulus_GPa": 124, "shear_modulus_GPa": 73.3, "young_modulus_GPa": 184, "poisson_ratio": 0.25, "elastically_stable": true, "elastic_constants_GPa": {"C11": 231, "C12": 94.7, "C13": 60.3, "C22": 202, "C23": 56.6, "C33": 261, "C44": 55.2, "C55": 64.6, "C66": 97.5}, "density_g_per_cm3": 7.89, "hydrostatic_bulk_modulus_GPa": 123, "bulk_modulus_bounds_GPa": [123, 124], "shear_modulus_bounds_GPa": [71.0, 75.6], "universal_anisotropy_index": 0.33, "bulk_over_shear_modulus": 1.69, "young_moduli_along_x_y_z_GPa": [181, 159, 239], "linear_compressibilities_along_x_y_z_per_TPa": [2.38, 3.11, 2.61], "longitudinal_sound_speed_km_per_s": 5.3, "transverse_sound_speed_km_per_s": 3.05, "mean_sound_speed_km_per_s": 3.38, "debye_temperature_K": 377, "minimum_lattice_thermal_conductivity_W_per_m_K": 0.89}, "ground_state": {"method": "r²SCAN", "program": "dft", "energy_above_hull_meV_per_atom": 69, "magnetic_order": "none"}, "notes_on_the_results": {"notes": ["The remaining notes are on the crystal's structure and ground state.", "Without spin–orbit coupling, a narrow gap in r²SCAN of a compound of Sb, Te, Hg or Tl can be too wide as well as too narrow."]}, "run_times": {"this_property": ["r²SCAN relaxation in a fixed cell for the elastic constants, 7 runs (12 atoms, 90 k-points): from 12 s (3 steps) to 22 s (4 steps) on 16 vCPUs (AMD EPYC), summing to 2.3 min."]}}